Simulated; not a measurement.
{"formula": "MgGaAlS4", "space_group": "I-4", "property": "dielectric response", "method": {"name": "r²SCAN perturbation theory, at 0 K", "program": "dft", "known_error": "In our tests against measurements, in r²SCAN, electronic permittivities of main-group and closed-shell compounds were typically 4% too high (65 crystals), and static ones under 20 were 4% off (85, mostly measured at room temperature)."}, "notes": ["The indices and the reflectance, at normal incidence, hold well below the gap and above the vibrations, and the polarisability is by Clausius and Mossotti's relation. A single permittivity is a mean over directions, and the single index and the reflectance follow from the mean electronic permittivity. The principal indices are listed lowest first, and the birefringence is their spread.", "Tensors have x along a and y in the plane of a and b, and a Born tensor is that of the atom at its site's listed position, with a row for each direction of the field.", "The listed frequencies are harmonic, at Γ and transverse, with each degenerate set given once. Stability away from Γ wasn't calculated.", "The static permittivity is for a cell that keeps its shape, so it leaves out any part from a piezoelectric strain.", "The remaining notes are on the crystal's structure and ground state.", "The gap in r²SCAN is typically 20 to 30% too narrow, by our tests."], "caution": "Some of these results are doubtful; see the notes after them.", "structure": {"cell": {"a": 5.52, "c": 10.179}, "sites": [["Mg", "2a", 0, 0, 0], ["Ga", "2b", 0, 0, 0.5], ["Al", "2c", 0, 0.5, 0.25], ["S", "8g", 0.2314, 0.242, 0.3676]], "relaxed_in": "r²SCAN", "starting_structure": "a calculated one, made by putting other elements into a structure from the Materials Project or the Crystallography Open Database and relaxing it with the learned potential PET-OMat"}, "values": {"static_permittivity": 7.26, "electronic_permittivity": 4.51, "ionic_permittivity": 2.75, "refractive_index": 2.12, "principal_refractive_indices": [2.112, 2.112, 2.147], "birefringence": 0.035, "reflectance_below_the_gap": 0.129, "electronic_polarisability_Å3_per_formula_unit": 20.0, "static_permittivity_tensor": [[7.18, 0, 0], [0, 7.18, 0], [0, 0, 7.43]], "electronic_permittivity_tensor": [[4.46, 0, 0], [0, 4.46, 0], [0, 0, 4.61]], "born_charges_e": [{"site": "Mg", "mean": 2.03, "tensor": [[2.19, 0.18, 0], [-0.18, 2.19, 0], [0, 0, 1.73]]}, {"site": "Ga", "mean": 2.62, "tensor": [[2.59, -0.4, 0], [0.4, 2.59, 0], [0, 0, 2.7]]}, {"site": "Al", "mean": 2.51, "tensor": [[2.35, 0.47, 0], [-0.47, 2.35, 0], [0, 0, 2.84]]}, {"site": "S", "mean": -1.79, "tensor": [[-1.6, -0.33, -0.27], [-0.2, -1.96, 0.54], [-0.27, 0.57, -1.82]]}], "infrared_active_frequencies_cm-1": [125, 138, 171, 208, 312, 324, 348, 365, 411, 448], "permittivity_that_each_adds": [0.4, 0.01, 0.09, 0.22, 0.08, 0.39, 0.85, 0.0, 0.32, 0.39], "other_optical_frequencies_cm-1": [214, 304, 365], "highest_polar_longitudinal_frequency_cm-1": 490}, "ground_state": {"method": "r²SCAN", "program": "dft", "energy_above_hull_meV_per_atom": 8, "magnetic_order": "none"}, "notes_on_the_results": {"notes": ["The k-mesh may be coarse for the vibrations. It wasn't refined further, since a small error in their forces would change the static permittivity by under 4%.", "Of the 2.75 that the ions add to the mean permittivity, 0.85 comes from the vibration at 348 cm⁻¹ (kinetic energy 68% S, 19% Mg and 12% Ga), 0.40 from that at 125 cm⁻¹ (69% S, 16% Ga and 11% Mg) and 0.39 from that at 448 cm⁻¹ (62% Al and 38% S). The polar vibrations' mean frequency, weighted by what each adds and taken over inverse squares, is 235 cm⁻¹.", "The lowest optical vibration's kinetic energy is 69% S, 16% Ga and 11% Mg, and the highest one's 62% Al and 38% S."]}, "run_times": {"this_property": ["r²SCAN DFPT Γ-point phonons, permittivity and Born charges with their ground state (7 atoms, 4×4×4 k-mesh, further k-points of its own for the field's response): 18 s on 16 vCPUs (AMD EPYC)."]}}